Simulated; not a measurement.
{"formula": "K2PtO2", "space_group": "Cmc2_1", "property": "orbital make-up of the electronic states", "method": {"name": "r²SCAN, with Löwdin's projections of the states", "program": "our DFT code", "known_error": "In our tests on 61 crystals, our DFT code and VASP agreed within 0.05 eV on a centre and 1 point on a share nine times in ten, but another choice of orbitals often changes a share by 10 to 60% of itself, and typically moves a centre by 0.1 eV, or by 0.3 for an early metal's d and 0.7 for a metal's p."}, "notes": ["Our DFT code projects the states on free atoms' orbitals, made orthogonal by Löwdin's method, and our own script averages over energy, so counts and shares are approximate.", "A shell's centre is the mean energy of the middle 80% of its filled states, over all its element's atoms, and its marks are the means around their 10% and 90% points. Its count includes its share of the bonds, so a formally empty shell has one too.", "What a shell has below the lowest energy that is counted, as in the 2s bands of N, O and F, is left out, so its count can be short.", "Energies are from the valence-band top, and states are counted down to −12 eV, or −17 for K 3p. A shell may have gaps between its marks, so its centre is a mean and needn't be a level. Weight in a distant band can pull a mark far out, and the centre too.", "The shares of the highest filled and the lowest empty state are means over any states that are degenerate with them. Those within 0.3 eV can differ, since a flatter band nearby can outweigh that state.", "The rest of the states lies in shells that aren't named, such as most elements' outer s, or in no orbital, as between the atoms. Most metals' empty p shells aren't projected on, so their neighbours' counts and shares take in part of that weight.", "These states are calculated without spin–orbit coupling, which would split Pt 5d.", "The remaining notes are on the crystal's structure and ground state.", "In our tests on compounds of Rh, Ir, Pd, Pt or Au with oxygen or a halogen, the gap in r²SCAN was typically 30 to 50% narrower than HSE06's, which may itself be too wide."], "structure": {"cell": {"a": 3.191, "b": 11.028, "c": 9.519}, "sites": [["K", "4a", 0, 0.1063, 0], ["K", "4a", 0, 0.3501, 0.1777], ["Pt", "4a", 0, 0.3804, 0.8425], ["O", "4a", 0, 0.0255, 0.2599], ["O", "4a", 0, 0.2108, 0.4313]], "relaxed_in": "r²SCAN", "starting_structure": "a calculated one from the Open Quantum Materials Database"}, "values": {"filled_shells": {"K 3p": {"electrons_per_atom": 5.9, "centre_eV": -14.31, "lower_mark_eV": -14.8, "upper_mark_eV": -14.0}, "Pt 5d": {"electrons_per_atom": 8.4, "centre_eV": -2.66, "lower_mark_eV": -5.7, "upper_mark_eV": -0.6}, "O 2p": {"electrons_per_atom": 5.1, "centre_eV": -3.72, "lower_mark_eV": -6.1, "upper_mark_eV": -0.8}}, "shares_within_0.3_eV_of_the_valence_band_top_percent": {"Pt 5d": 49, "O 2p": 48, "the rest": 3}, "shares_within_0.3_eV_of_the_conduction_band_bottom_percent": {"Pt 5d": 53, "O 2p": 31, "the rest": 17}, "shares_of_the_highest_filled_state_percent": {"O 2p": 52, "Pt 5d": 46, "the rest": 2}, "shares_of_the_lowest_empty_state_percent": {"Pt 5d": 50, "O 2p": 28, "the rest": 21}}, "ground_state": {"method": "r²SCAN", "program": "our DFT code", "energy_above_hull_meV_per_atom": 0, "magnetic_order": "none"}, "notes_on_the_results": {"notes": ["The highest energy at which K 3p holds most of the states is −13.83 eV, and the next band begins 7.30 eV above that."]}, "run_times": {"this_property": ["Our DFT code, r²SCAN single point with density of states (10 atoms, 192 k-points, 1,944-point k-mesh for the density of states): 19 s on 16 vCPUs (AMD EPYC)."]}}